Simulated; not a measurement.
{"material": "amorphous SiO₂/largely crystalline HfO₂ with an oxide layer of 75% Th and 25% Ge", "family": "dipole layers between amorphous silica and largely crystalline hafnia", "design": {"dopant": "Ge", "codopant": "Th", "share": 75}, "added_cations_1e14_per_cm2": {"Ge": 1.81, "Th": 5.44}, "method": "Learned potentials made this structure. NEP89 quenched the two films, and PET-MAD relaxed them, and then, with every mass set to 25 u, melted the middle of the stack at 5000 K, held it at 3200 K for 4.5 ps, cooled it to 1400 K in 9 ps and then to 100 K, and relaxed it. r²SCAN at 500 eV (PAW, Γ point, dipole correction) then relaxed it for up to 12 steps, towards 0.12 eV/Å. Atoms tagged 0 stayed where the potentials put them, and those tagged 2 moved as one body. The undoped stacks' and crystalline oxides' values were calculated beforehand in the DFT code, with the same PAW files. A threshold shift is the vacuum step of a blank, which is the same stack with a layer of HfO₂, less this stack's.", "check_against_measurements": "This method missed its check: for six elements, differences between mean shifts were 0.32 V off, where 0.25 was allowed and predicting no change gives 0.44. That supports a large change's direction, and not its size. The other quantities are unchecked. No measured shift was compared for Ge. No measured shift was compared for Th.", "limits": "There is no silicon channel, gate metal or fixed charge, and the layer was put at the interface by hand. The potentials have no explicit long-range electrostatics. PET-MAD's energies favour large dipoles more than r²SCAN's do, so it probably exaggerates differences between layers. The slab's free faces can set its gap. The melt's height is fixed by an assumed volume for each oxide, which the added thickness mostly repeats.", "note": "This is one small glass. Its step scatters from glass to glass by 0.6 to 1.2 V, depending on the layer, so only the mean of many is a prediction. A state's shares are as the DFT code divides it among the atoms, and another division would give other shares.", "zero_of_the_shifts": "The blank only adds HfO₂ to HfO₂, which should shift nothing, yet its vacuum step lies 0.26 ± 0.05 V from that of the stack with no layer, for an unknown cause. So the zero of these shifts is unsure by about that much, and those from the blank were mostly more negative than the measured ones.", "threshold_shift_of_all_cells_V": {"mean": -0.305, "standard_error": 0.062, "cells": 126, "mean_from_the_stack_with_no_layer": -0.036}, "r2SCAN": {"vacuum_step_hafnia_less_silica_eV": -1.0, "slab_gap_eV": 4.062, "highest_filled_state_shares": {"Si": 0.01, "O": 0.9, "Hf": 0.01, "Th": 0.08, "Ge": 0.0}, "lowest_empty_state_shares": {"Si": 0.0, "O": 0.41, "Hf": 0.59, "Th": 0.0, "Ge": 0.0}, "threshold_shift_V": -1.092, "largest_force_left_eV_per_angstrom": 0.128, "dopants": {"Ge": {"effective_coordination_number": 4.25, "oxygen_bond_angstrom": 1.796, "share_of_its_oxygens_on_Si": 0.33, "share_of_its_oxygens_on_Hf": 0.22}, "Th": {"effective_coordination_number": 5.28, "oxygen_bond_angstrom": 2.316, "share_of_its_oxygens_on_Si": 0.43, "share_of_its_oxygens_on_Hf": 0.5}}, "Si_O_Si_bridges": 41, "oxygens_on_one_Si": 14, "O_O_bonds": 0}, "structure_from_the_learned_potentials": {"cell_angstrom": [10.5, 10.5, 29.0], "elements": "Si O Si Si Si O O O O Si O O Si O O O O O Si O O Si O O Si Si O Si O Si O O O O Si O O Si O Si O O O Si Si O Si Si Si O Si O O O Si O O O O O O O O Si O O O O O Si O O O Hf Hf Hf Hf Hf Hf O Hf O Hf O O O O O Hf Hf O O O O Hf O O O Hf O O O O O Hf O O O O Hf Hf Hf Hf O O O O O O O O Hf O Hf O O O Hf O O O O Hf O O O O Hf O Hf O O Hf O Th Th O O Th O O Ge O O O Th O Th Th O O O O O O O Ge O", "tags": "111101100011101111100011001001100010010001111001001111000110010000110111121221211111212122211222211112121211212212112211112112211122112222221222111111111111111111111111", "positions_angstrom": [[7.878, 4.26, 15.286], [3.711, 7.912, 18.503], [5.926, 9.148, 10.788], [2.338, 7.421, 9.356], [8.864, 7.868, 6.187], [10.268, 2.492, 12.036], [1.335, 6.624, 10.368], [5.533, 2.681, 6.524], [7.373, 4.471, 5.885], [2.384, 2.802, 8.74], [2.977, 6.801, 12.362], [9.434, 4.096, 10.123], [7.348, 4.951, 12.668], [10.433, 10.126, 8.415], [4.97, 10.403, 10.41], [8.71, 0.75, 9.741], [8.937, 8.527, 10.094], [3.265, 1.679, 9.569], [7.897, 7.609, 9.231], [9.747, 3.645, 5.236], [7.304, 3.575, 8.329], [9.928, 2.061, 5.616], [8.23, 6.277, 12.49], [9.619, 10.291, 12.114], [4.35, 5.27, 8.644], [6.373, 3.944, 7.035], [2.925, 8.577, 10.328], [0.784, 9.171, 7.403], [3.167, 4.187, 8.525], [1.428, 6.134, 11.952], [1.293, 4.525, 11.671], [6.188, 0.344, 5.506], [8.029, 0.079, 7.351], [1.421, 7.861, 8.089], [0.24, 3.517, 10.905], [2.064, 2.247, 7.277], [4.922, 0.519, 7.858], [5.566, 3.562, 10.8], [10.311, 8.581, 6.266], [8.949, 4.845, 6.017], [3.718, 6.763, 8.724], [1.976, 1.817, 16.526], [9.419, 8.271, 14.87], [8.522, 4.601, 8.908], [4.766, 1.097, 9.351], [1.906, 10.106, 6.72], [2.13, 1.106, 6.143], [8.726, 9.988, 10.83], [5.07, 1.144, 6.358], [5.334, 5.141, 7.376], [1.526, 0.589, 15.538], [5.094, 8.252, 11.844], [5.743, 2.298, 9.78], [7.902, 6.009, 9.445], [7.746, 10.481, 5.745], [3.649, 1.097, 5.56], [9.071, 6.394, 5.512], [5.066, 4.902, 10.034], [6.986, 4.023, 11.399], [9.815, 1.931, 7.245], [0.899, 1.515, 5.145], [4.559, 3.079, 11.956], [9.45, 4.824, 7.574], [9.256, 0.728, 8.184], [8.181, 7.773, 7.672], [7.981, 8.925, 5.306], [2.514, 6.707, 15.499], [7.226, 9.773, 11.538], [8.751, 1.072, 5.028], [3.442, 8.358, 11.869], [6.42, 8.23, 9.556], [1.084, 2.88, 9.662], [9.353, 9.041, 20.02], [7.011, 9.17, 23.542], [7.48, 9.594, 20.084], [8.761, 6.586, 22.444], [5.258, 1.334, 22.441], [3.316, 9.257, 19.929], [5.259, 6.583, 22.445], [6.048, 5.644, 13.429], [7.016, 5.734, 19.757], [10.473, 0.176, 15.611], [8.649, 2.458, 17.93], [9.976, 2.972, 19.307], [1.758, 10.465, 23.912], [7.224, 8.153, 16.295], [0.014, 5.177, 21.964], [8.024, 0.003, 14.847], [0.01, 9.173, 23.543], [1.759, 6.584, 22.448], [0.006, 10.426, 21.959], [1.572, 6.564, 20.335], [4.82, 4.013, 19.515], [3.508, 10.422, 21.957], [0.01, 3.92, 23.545], [7.011, 2.447, 22.153], [1.757, 2.771, 23.969], [5.431, 9.373, 19.618], [10.482, 0.365, 19.77], [3.6, 4.492, 16.826], [8.584, 0.937, 20.334], [8.761, 8.022, 23.97], [2.117, 3.902, 19.66], [5.259, 10.463, 23.914], [5.399, 0.604, 18.277], [0.011, 7.703, 22.153], [5.253, 6.522, 20.424], [0.898, 4.31, 15.739], [8.758, 10.463, 23.918], [8.852, 9.593, 16.503], [8.761, 1.335, 22.443], [3.51, 9.17, 23.542], [0.012, 7.594, 19.244], [1.759, 8.024, 23.972], [10.139, 8.222, 17.399], [7.514, 4.19, 18.573], [7.012, 10.42, 21.958], [3.509, 7.696, 22.156], [1.308, 9.189, 19.61], [7.289, 10.015, 18.107], [4.985, 9.74, 16.829], [5.884, 8.051, 17.812], [0.009, 2.454, 22.15], [3.449, 2.311, 19.707], [8.479, 5.758, 15.334], [7.01, 7.697, 22.154], [8.756, 5.212, 23.915], [5.614, 3.784, 17.594], [6.722, 2.003, 17.62], [3.372, 0.326, 18.859], [5.26, 2.771, 23.967], [3.506, 5.17, 21.962], [0.264, 4.642, 19.885], [9.651, 0.657, 17.918], [7.007, 5.171, 21.959], [3.509, 2.448, 22.154], [5.258, 5.212, 23.917], [3.508, 3.919, 23.545], [8.761, 2.771, 23.971], [1.757, 1.336, 22.44], [2.48, 9.783, 15.649], [5.26, 8.022, 23.968], [7.01, 3.918, 23.543], [1.759, 5.214, 23.924], [9.464, 1.301, 13.736], [7.511, 7.762, 14.061], [1.672, 1.358, 20.38], [1.443, 1.283, 14.033], [4.103, 5.729, 14.565], [0.578, 6.506, 13.234], [9.036, 6.163, 20.272], [2.368, 3.449, 15.948], [5.651, 6.006, 17.88], [7.976, 3.785, 13.701], [0.326, 5.769, 18.249], [3.455, 5.756, 19.139], [7.321, 7.639, 19.163], [0.296, 6.498, 15.594], [3.356, 1.463, 12.859], [4.884, 8.048, 14.715], [4.602, 0.562, 14.378], [3.01, 9.651, 12.684], [8.784, 3.114, 16.042], [5.212, 1.427, 20.299], [4.267, 2.254, 17.811], [3.256, 3.462, 14.395], [4.199, 9.588, 15.242], [6.311, 4.241, 15.743]]}, "structure_after_r2SCAN": {"cell_angstrom": [10.5, 10.5, 29.0], "elements": "Si O Si Si Si O O O O Si O O Si O O O O O Si O O Si O O Si Si O Si O Si O O O O Si O O Si O Si O O O Si Si O Si Si Si O Si O O O Si O O O O O O O O Si O O O O O Si O O O Hf Hf Hf Hf Hf Hf O Hf O Hf O O O O O Hf Hf O O O O Hf O O O Hf O O O O O Hf O O O O Hf Hf Hf Hf O O O O O O O O Hf O Hf O O O Hf O O O O Hf O O O O Hf O Hf O O Hf O Th Th O O Th O O Ge O O O Th O Th Th O O O O O O O Ge O", "tags": "111101100011101111100011001001100010010001111001001111000110010000110111121221211111212122211222211112121211212212112211112112211122112222221222111111111111111111111111", "positions_angstrom": [[7.822, 4.043, 15.222], [3.493, 7.678, 18.217], [5.865, 9.11, 10.699], [2.323, 7.379, 9.351], [8.864, 7.868, 6.187], [10.224, 2.391, 11.944], [1.346, 6.458, 10.259], [5.533, 2.681, 6.524], [7.373, 4.471, 5.885], [2.384, 2.802, 8.74], [3.042, 6.531, 12.232], [9.453, 4.11, 10.106], [7.398, 4.888, 12.602], [10.433, 10.126, 8.415], [4.876, 10.353, 10.38], [8.677, 0.737, 9.724], [8.893, 8.493, 10.08], [3.255, 1.683, 9.583], [7.862, 7.584, 9.209], [9.747, 3.645, 5.236], [7.304, 3.575, 8.329], [9.928, 2.061, 5.616], [8.282, 6.203, 12.417], [9.564, 10.216, 12.074], [4.35, 5.27, 8.644], [6.373, 3.944, 7.035], [2.838, 8.493, 10.431], [0.784, 9.171, 7.403], [3.167, 4.187, 8.525], [1.459, 5.972, 11.836], [1.348, 4.36, 11.607], [6.188, 0.344, 5.506], [8.029, 0.079, 7.351], [1.421, 7.861, 8.089], [0.219, 3.425, 10.857], [2.064, 2.247, 7.277], [4.922, 0.519, 7.858], [5.584, 3.554, 10.787], [10.311, 8.581, 6.266], [8.949, 4.845, 6.017], [3.718, 6.763, 8.724], [1.743, 1.642, 16.355], [9.278, 8.069, 14.645], [8.518, 4.596, 8.906], [4.746, 1.088, 9.349], [1.906, 10.106, 6.72], [2.13, 1.106, 6.143], [8.686, 9.958, 10.793], [5.07, 1.144, 6.358], [5.334, 5.141, 7.376], [1.39, 0.39, 15.357], [5.107, 8.137, 11.739], [5.736, 2.265, 9.782], [7.866, 5.992, 9.43], [7.746, 10.481, 5.745], [3.649, 1.097, 5.56], [9.071, 6.394, 5.512], [5.083, 4.893, 10.02], [7.042, 3.962, 11.316], [9.815, 1.931, 7.245], [0.899, 1.515, 5.145], [4.585, 3.116, 11.958], [9.45, 4.824, 7.574], [9.256, 0.728, 8.184], [8.181, 7.773, 7.672], [7.981, 8.925, 5.306], [2.451, 6.461, 15.286], [7.153, 9.746, 11.458], [8.751, 1.072, 5.028], [3.459, 8.115, 11.905], [6.378, 8.225, 9.46], [1.037, 2.813, 9.589], [9.14, 8.818, 19.754], [6.826, 8.95, 23.239], [7.269, 9.396, 19.749], [8.576, 6.366, 22.14], [5.073, 1.114, 22.138], [3.147, 9.054, 19.624], [5.074, 6.364, 22.141], [6.078, 5.58, 13.301], [6.841, 5.545, 19.443], [10.34, -0.03, 15.383], [8.416, 2.115, 17.825], [9.826, 2.747, 19.04], [1.572, 10.245, 23.609], [7.096, 7.958, 16.023], [-0.171, 4.957, 21.661], [7.887, -0.195, 14.612], [-0.175, 8.953, 23.24], [1.574, 6.364, 22.145], [-0.179, 10.207, 21.656], [1.387, 6.344, 20.059], [4.636, 3.776, 19.244], [3.322, 10.202, 21.654], [-0.175, 3.701, 23.242], [6.826, 2.227, 21.85], [1.572, 2.551, 23.665], [5.238, 9.152, 19.249], [10.331, 0.113, 19.496], [3.405, 4.272, 16.645], [8.386, 0.765, 19.989], [8.576, 7.802, 23.667], [1.931, 3.68, 19.388], [5.074, 10.243, 23.61], [5.168, 0.345, 17.872], [-0.174, 7.483, 21.85], [5.078, 6.311, 20.123], [0.724, 4.09, 15.416], [8.572, 10.243, 23.614], [8.726, 9.369, 16.265], [8.576, 1.115, 22.14], [3.325, 8.95, 23.238], [-0.175, 7.378, 18.988], [1.574, 7.804, 23.668], [10.016, 8.01, 17.149], [7.326, 3.943, 18.341], [6.826, 10.2, 21.654], [3.324, 7.477, 21.852], [1.124, 8.959, 19.344], [7.128, 9.852, 17.799], [4.799, 9.491, 16.449], [5.679, 7.826, 17.455], [-0.176, 2.235, 21.847], [3.277, 2.074, 19.397], [8.479, 5.482, 15.409], [6.825, 7.477, 21.851], [8.571, 4.993, 23.612], [5.438, 3.537, 17.351], [6.495, 1.782, 17.362], [3.167, 0.092, 18.524], [5.074, 2.551, 23.664], [3.321, 4.95, 21.658], [0.09, 4.423, 19.584], [9.523, 0.391, 17.661], [6.822, 4.951, 21.656], [3.324, 2.228, 21.851], [5.072, 4.992, 23.614], [3.323, 3.699, 23.242], [8.576, 2.552, 23.667], [1.572, 1.116, 22.136], [2.34, 9.606, 15.51], [5.075, 7.802, 23.665], [6.825, 3.699, 23.24], [1.574, 4.994, 23.621], [9.344, 1.257, 13.687], [7.349, 7.802, 13.778], [1.504, 1.116, 20.087], [1.387, 1.082, 13.855], [4.117, 5.508, 14.487], [0.571, 6.43, 13.04], [8.852, 5.957, 19.97], [2.175, 3.256, 15.762], [5.461, 5.782, 17.562], [7.991, 3.684, 13.603], [0.211, 5.567, 17.969], [3.266, 5.534, 18.879], [7.119, 7.442, 18.829], [0.178, 6.327, 15.361], [3.288, 1.49, 12.763], [4.8, 7.801, 14.486], [4.511, 0.431, 14.161], [3.059, 9.247, 12.952], [8.614, 2.77, 15.911], [5.003, 1.172, 20.007], [4.067, 2.026, 17.502], [3.153, 3.219, 14.26], [3.957, 9.355, 14.798], [6.211, 4.007, 15.524]]}, "run_times": ["melt and quench of 2 cells with the learned potential PET-MAD, 64 runs (168 atoms): 3,576 to 6,918 s each on 4 vCPUs (AMD EPYC, Intel Xeon).", "r²SCAN relaxation, 127 runs (168 atoms): 183 to 1,219 s each on 16 vCPUs (AMD EPYC, Intel Xeon).", "HSE06 single point, 4 runs (168 atoms): 518 to 1,259 s each on 16 vCPUs (AMD EPYC, Intel Xeon)."]}